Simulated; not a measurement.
{"formula": "C13H11ClN2OPt", "space_group": "P-1", "property": "refractive index and optical absorption", "method": {"name": "r²SCAN+rVV10 by independent particles, moved to HSE06's gap, without excitons, local fields, phonons or spin–orbit coupling", "program": "dft", "known_error": "In our tests on three crystals of molecules or rare-gas atoms the refractive index was 6 to 9% too high, partly because their relaxed cells are denser than the measured ones."}, "notes": ["If p, d or f levels of Pt form a band edge, spin–orbit coupling mixes them, which can brighten a weak or forbidden transition, though not one that parity forbids, and can shrink the spread between polarisations.", "The onsets rest on HSE06's gap, which is too narrow in such crystals, and leave out excitons, which lower a real edge and so take back much of that error, or reverse it. In our two tests, that gap lay 0.3 and 0.4 eV above the measured edge of absorption.", "Coordinates of k are in the reciprocal axes of the conventional cell."], "caution": "The crystal's structure or ground state is in some doubt; see the notes after the results.", "structure": {"cell": {"a": 7.055, "b": 8.403, "c": 10.127, "alpha": 83.53, "beta": 73.94, "gamma": 85.35}, "sites": [["N", "2i", 0.1209, 0.3828, 0.1777], ["N", "2i", 0.2819, 0.5376, 0.944], ["H", "2i", 0.0138, 0.3812, 0.3883], ["H", "2i", 0.0191, 0.0572, 0.7847], ["H", "2i", 0.0891, 0.8997, 0.5784], ["H", "2i", 0.1385, 0.0793, -0.0169], ["H", "2i", 0.2845, 0.3375, 0.8365], ["H", "2i", 0.274, 0.3718, 0.5502], ["H", "2i", 0.2865, 0.1626, 0.5919], ["H", "2i", 0.3672, 0.0009, 0.4043], ["H", "2i", 0.431, 0.5226, 0.6648], ["H", "2i", 0.488, 0.2759, 0.5897], ["H", "2i", 0.5129, 0.0327, 0.8439], ["Pt", "2i", 0.2179, 0.6051, 0.1288], ["C", "2i", 0.0152, 0.0677, 0.2041], ["C", "2i", 0.0353, 0.3107, 0.3016], ["C", "2i", 0.0209, 0.8468, 0.6816], ["C", "2i", 0.1039, 0.1428, 0.0746], ["C", "2i", 0.1546, 0.3005, 0.0627], ["C", "2i", 0.2459, 0.3902, 0.934], ["C", "2i", 0.3734, 0.6549, 0.843], ["C", "2i", 0.3728, 0.264, 0.5384], ["C", "2i", 0.3956, 0.7985, 0.8976], ["C", "2i", 0.4447, 0.6356, 0.7026], ["C", "2i", 0.4428, 0.0979, 0.3347], ["C", "2i", 0.4606, 0.2413, 0.3884], ["C", "2i", 0.4877, 0.9236, 0.8044], ["O", "2i", 0.3347, 0.8124, 0.0323], ["Cl", "2i", 0.1661, 0.6861, 0.3466]], "relaxed_in": "r²SCAN+rVV10", "starting_structure": "a measured one from the Crystallography Open Database"}, "values": {"refractive_index_at_long_wavelengths": 2.1, "electronic_permittivity": 4.5, "refractive_index_at_589_nm": 2.51, "refractive_index_at_589_nm_by_polarisation": {"at 22° from a": 1.65, "at 22° from c": 2.32, "at 31° from b": 3.55}, "birefringence_at_long_wavelengths": 0.776, "birefringence_at_589_nm": 1.895, "abbe_number": null, "onset_of_direct_absorption_at_1_per_μm_eV": 1.78, "onset_above_band_gap_eV": 0.12, "onset_of_direct_absorption_at_10_per_μm_eV": 2.16, "direct_absorption_at_589_nm_per_μm": 5.5, "efficiency_of_an_ideal_solar_cell_0.5_μm_thick_by_direct_absorption_percent": 24.7}, "ground_state": {"method": "r²SCAN+rVV10", "program": "dft", "energy_above_hull_meV_per_atom": 228, "magnetic_order": "none"}, "notes_on_the_results": {"notes": ["Every transition is moved up by 0.60 eV, which makes the least direct gap 1.66 eV, as in HSE06. That is also its band gap.", "The transition across r²SCAN+rVV10's least direct gap, at the zone-boundary point k = (0, 0.5, 0), is forbidden or nearly so: its Kane energy 2|p|²/m is under 0.01 eV. No transition at that point up to 3.0 eV higher has a mean Kane energy of 1 eV.", "Some polarisation reaches 1 per μm at 1.74 eV, and at 2.78 eV all of them do, a spread of 1.04 eV. The first polarisation lies at 28° from a and the last at 31° from c, 83° apart. In between, the strongest absorption falls back to 0.65 per μm, at 2.46 eV.", "Up to 9 eV, the mean ε₂, smoothed by 0.1 eV, has 5 peaks, of which the lowest in energy and the most prominent are 3.0 at 2.2 eV, 6.2 at 3.5 eV, 5.3 at 5.0 eV and 4.1 at 7.2 eV.", "Light of 589 nm lies above the direct gap, so the index there is the real part of a complex one, which we haven't tested and which can change fast with the wavelength. The mean index doesn't rise from 656 nm to 486, where it is 2.44 and 2.42, so it has no Abbe number.", "The mean indices, the absorption, its onsets and the efficiency are from n and k averaged over the three principal polarisations, whose permittivities are the eigenvalues of the complex tensor. The electronic permittivity is the mean of those eigenvalues in the static limit, and so needn't be the mean index squared. At 589 nm the three polarisations have indices of 1.66, 2.33 and 3.55, and coefficients 4πk/λ of 2.5, 0.38 and 13 per μm. The onsets that are given for single polarisations are for linear ones, which needn't be these. Where the polarisations differ much, a real film or powder can be far from their mean, depending on its grains' size and orientation.", "Sunlight (AM1.5G) offers 23.6 mA/cm² above the band gap of 1.66 eV, of which a film 500 nm thick on a mirror, with no reflection at its front, absorbs 19.7. With only the radiative loss of a perfect absorber with that gap, a film's efficiency would be 24.7%.", "The remaining notes are on the crystal's structure and ground state.", "In our tests on crystals of molecules, so narrow a gap in r²SCAN+rVV10 was typically 25 to 40% narrower than HSE06's."]}, "run_times": {"this_property": ["HSE06 single point with band energies (58 atoms, 24 k-points, bands at 4 k-points): 54 s on 32 vCPUs (Intel Xeon).", "r²SCAN+rVV10 single point with independent-particle optics (58 atoms, 36 k-points, 253 bands, k·p interpolation between the k-points): 54 s on 16 vCPUs (Intel Xeon).", "r²SCAN+rVV10 single point with independent-particle optics (58 atoms, 36 k-points, 1 k-point for the optics, 80 empty bands): 43 s on 16 vCPUs (Intel Xeon).", "Together these used 55 vCPU-minutes."]}}